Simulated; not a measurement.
{"formula": "CaCr2O4", "space_group": "Cmcm", "property": "a calculation that gave no result", "of": {"calculation": "magnetocrystalline anisotropy", "settings": {"functional": "r2SCAN", "self-consistent": false}}, "method": {"name": "magnetocrystalline anisotropy, for the crystal as relaxed in r²SCAN+U (U = 1 eV on Cr)", "program": "dft"}, "notes": ["The remaining notes are on the crystal's structure and ground state.", "In our tests on oxides, the gap in r²SCAN with a U missed measured ones by 0.5 eV on average, and was about as often too wide as too narrow.", "r²SCAN+U can choose the wrong magnetic order, or give one to a crystal that really has none."], "structure": {"cell": {"a": 3, "b": 9.673, "c": 9.951}, "sites": [["Ca", "4c", 0, 0.1125, 0.25], ["Cr", "8f", 0, 0.3662, 0.0684], ["O", "4a", 0, 0, 0], ["O", "4c", 0, 0.4402, 0.25], ["O", "8f", 0, 0.264, 0.6061]], "relaxed_in": "r²SCAN+U (U = 1 eV on Cr)", "starting_structure": "a calculated one from the Alexandria database"}, "ground_state": {"method": "r²SCAN+U", "program": "dft", "energy_above_hull_meV_per_atom": 53, "magnetic_order": "antiferromagnetic"}, "notes_on_the_results": {"notes": ["The anisotropy is not settled, since spin–orbit coupling cants the spins or mixes the levels too strongly for second variation to hold. Second variation gives K = 62.95 MJ/m³, which isn't given as a value. Spin–orbit coupling is added to the collinear state by second variation. In r²SCAN the spin moments within atomic spheres are Cr ±2.36 μB. This calculation leaves out the U, so its moments and gap differ from the ground state's. Without spin–orbit coupling, and on a rough k-mesh, the gap is about 2.3 eV. The finest k-mesh has 256 points, with 160 empty bands and a smearing of 0.05 eV.", "The remaining notes are on the crystal's structure and ground state.", "The crystal lies 53 meV per atom above another structure of this formula, a measured one (COD 2002210) in space group Pnma."]}, "run_times": {"this_calculation": ["r²SCAN single point with force-theorem magnetic anisotropy, 2 runs (28 atoms, 32 k-points, spin-polarised): 44 s and 75 s (256-point k-mesh for the non-self-consistent bands) on 16 vCPUs (AMD EPYC).", "pymatgen, Ewald sums of magnetic dipoles: 1 s on 4 vCPUs (AMD EPYC).", "Together these used 32 vCPU-minutes."]}}